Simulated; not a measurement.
{"formula": "Ba3InGa", "space_group": "C2/m", "property": "Bader charges", "method": {"name": "r²SCAN, with Bader's analysis of the density", "program": "our DFT code", "known_error": "In our tests on over 100 crystals, our DFT code's and VASP's mean charges of an element differed by 0.01 e in the median, and by about 0.3 e at most, in perchlorates, where our DFT code's match a calculation with all the electrons."}, "notes": ["Sites are numbered by element in the order of the structure's list, and are given only where an element's atoms differ by 0.05 e or more.", "A Bader charge is not an oxidation state: in a salt it's usually smaller, and in an alloy it also counts how the atoms share the space.", "Our own script averages the atoms' charges, and gives any maximum of the density on a bond between two like atoms of a non-metal or metalloid to those atoms."], "caution": "Some of these results are doubtful; see the notes after them.", "values": {"mean_charges_e": null}, "structure": {"cell": {"a": 18.644, "b": 4.601, "c": 10.051, "beta": 90.17}, "sites": [["Ba", "4i", 0.0564, 0, 0.3155], ["Ba", "4i", 0.2337, 0, 0.6936], ["Ba", "4i", 0.3959, 0, 0.0534], ["In", "4i", 0.4118, 0, 0.4199], ["Ga", "4i", 0.221, 0, 0.0574]], "relaxed_in": "r²SCAN", "starting_structure": "a calculated one from the Alexandria database"}, "ground_state": {"method": "r²SCAN", "program": "our DFT code", "energy_above_hull_meV_per_atom": 72, "magnetic_order": "ferromagnetic", "kind_of_order_is_decided_in_this_method": false}, "notes_on_the_results": {"notes": ["A run for this analysis departs from the ground state's: a moment differs by 0.28 μB. So one of the two isn't converged, or they are in different states. For that reason its figures, which follow, don't count as the crystal's values.", "Bader charges, in e, as each element's mean: Ba +0.94, In −1.59 and Ga −1.24.", "Where an element's atoms differ, their charges by site are: Ba1 +0.98, Ba2 +1.09 and Ba3 +0.76.", "The atoms' regions have mean volumes, in Å³, of: Ba 39.5, In 58.2 and Ga 38.9.", "The remaining notes are on the crystal's structure and ground state.", "The magnetic order is undecided, since no order with opposed spins was tried. DFT often gives a metal weak moments that the real one lacks, so this one's may not be real."]}, "run_times": {"this_property": ["Our DFT code, r²SCAN single point with Bader charges, 2 runs (10 atoms, 240 k-points, spin-polarised): 2.2 to 2.7 min each on 16 vCPUs (Intel Xeon)."]}}